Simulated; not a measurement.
{"series": "the passivants of one O vacancy (at O159, a vacancy of O) in a stack of amorphous HfO₂ on monolayer MoS₂, by the passivant", "what_changes": "the passivant", "about": "These values are gathered from the members' own records, and the series may have further members that aren't given here. A pair of members is compared in the methods that have both. The methods disagree on it if two put it in opposite orders, each by more than any stated margin, and it's otherwise too close to tell if one is within that margin. Signs are counted likewise. A percentage is null where the mean size is within the margin. Agreement between methods doesn't show that they're right.", "quantities": [{"quantity": "the binding energy against the free atoms or radicals, in eV, with the Fermi level at mid-gap in monolayer MoS₂", "methods_and_checks": ["Plane-wave PAW DFT, with waves that fade out about a cutoff of 510 eV and end at 561, the one k-point (¼, ¼, ¼) and 0.01 eV of Gaussian smearing. The meta-GGA r²SCAN and the screened hybrid HSE06 each relaxed all the atoms, at a fixed lattice. In this stack r²SCAN has rVV10 and HSE06 has D3(BJ), and the others have no dispersion. In the model that corrects for periodic images, the sheet has its bulk crystal's permittivities over one layer's spacing, and a further 0.6 Å of vacuum, with smoothed edges, parts it from the insulator on each side. That width was fitted to the far atoms' potentials in 58 charged states of such stacks with glasses, and in five with h-BN. The learned potential PET-MAD proposed the forms. Each defect is in its lowest held charge, and a group such as OH is whole unless a note says otherwise. A layer's band edges are calculated apart, in the same functional on a k-mesh, and lined up by the potential at its inner atoms. They are the bulk material's, and lack a thin layer's confinement, though a monolayer's are those of the lone sheet. A crystal's have r²SCAN's shift from spin–orbit coupling, which nothing else has, and a glass's lie in the tails of its bands. Against 10 measured activation energies of H₂'s reaction with dangling bonds and of the H's loss, with zero-point terms, HSE06 was 0.35 eV off on average (16% of their size). That missed our marks, but beat predicting no change between like cases. The others' mean misses were: HISS 0.36 eV (17%), r²SCAN 0.39 eV (18%). At the Si and Ge of a channel, its barriers counted from H₂ in the gas were on average 0.33 eV too low (21%), and its energies to free an H atom 0.48 eV too high (18%). Some of the measured barriers count from H₂ dissolved in the oxide, which could move that first error by 0.1 eV (6%) either way. Those are all in Si, SiGe, SiC or SiO₂, and no other material's, passivant's or step's energy was checked. r²SCAN's anharmonic X–H stretches were on average 2.6% from 12 measured ones, some of them on free surfaces. That failed our check, as it did no better between like cases than predicting no change. Against 10 measured levels of dangling bonds at Si and SiC under SiO₂, HSE06 was 0.58 eV off on average (28% of the gap). That failed our check, as it did no better between like cases than predicting no change. On Si its +1/0 levels were on average 0.31 eV too low (28%), and its 0/−1 levels 0.13 eV too high (12%). On SiC those of a C adatom over a second-layer C, which may not be the measured centre, were 2.01 eV too high (62%). Against 46 measured levels of main-group defects in bulk crystals, placed in the middle of such stacks' channels, HSE06 gave a value for 43, and was 0.13 eV off on average (7% of the gap). That missed our marks, but beat predicting no change between like cases. Against 24 measured levels of transition metals placed likewise, HSE06 was 0.18 eV off on average (13% of the gap). That passed our check. Against 9 measured levels in insulators, which are less surely assigned, HSE06 gave a value for 7, and was 0.54 eV off on average (8% of the insulator's calculated gap), mostly too low. That missed our marks, but beat predicting no change between like cases. Against 36 measured valence offsets at insulators, HSE06 was 0.73 eV off on average (36% of their size), mostly too low. That missed our marks, but beat predicting no change between like cases. HSE06's isotropic hyperfine couplings were a median of 22% from 9 measured ones. That missed our marks, but beat predicting no change between like cases."], "members": [{"member": "2 H", "note": "At mid-gap HSE06 has the charge +2 when bare, and +4 with the passivant. Bare: In HSE06's charge +2 the atoms that have moved or rebonded reach nearly or right across the cell, so that form may need its own periodic images. In HSE06's charge +4 the passivant has left the vacancy's neighbours, and bonds only to O119 and O186. That charge's energies and levels are those of the open vacancy with the passivant beside it. Bare: In charge +2 the atoms ended in different forms in HSE06 and r²SCAN, so part of their difference is one of structure. Bare: In HSE06's charge +2 the stack has rebonded well beyond the defect, and an atom over 5 Å away has moved by over 1 Å. Its energy and levels include that rearrangement.", "HSE06": 6.52, "HISS": 6.64, "r²SCAN": 6.2}, {"member": "F", "note": "At mid-gap HSE06 has the charge +2 when bare, and +1 with the passivant. Bare: In HSE06's charge +2 the atoms that have moved or rebonded reach nearly or right across the cell, so that form may need its own periodic images. Bare: In charge +2 the atoms ended in different forms in HSE06 and r²SCAN, so part of their difference is one of structure. Bare: In HSE06's charge +2 the stack has rebonded well beyond the defect, and an atom over 5 Å away has moved by over 1 Å. Its energy and levels include that rearrangement.", "HSE06": 4.86, "HISS": 4.76, "r²SCAN": 5.46}, {"member": "H", "note": "At mid-gap HSE06 has the charge +2 when bare, and +3 with the passivant. Bare: In HSE06's charge +2 the atoms that have moved or rebonded reach nearly or right across the cell, so that form may need its own periodic images. In HSE06's charge +3 the passivant has left the vacancy's neighbours, and bonds only to O95. The vacancy has itself moved or spread, so that charge's energies and levels include a rearrangement, which the bare defect's may lack. Bare: In charge +2 the atoms ended in different forms in HSE06 and r²SCAN, so part of their difference is one of structure. Bare: In HSE06's charge +2 the stack has rebonded well beyond the defect, and an atom over 5 Å away has moved by over 1 Å. Its energy and levels include that rearrangement. With the passivant: In r²SCAN charge +3 lies 0.58 eV lower, by its relaxation alone, once the defect has moved to a site nearby, which isn't counted here. With the passivant: In HSE06 these atoms have left their sites in the clean stack, by up to 1.9 Å: in charge +3, O168. The energies and levels of such a charge include that rearrangement.", "HSE06": 3.43, "HISS": 3.43, "r²SCAN": 3.38}], "agreement": {"margin": 0.05, "all methods": {"on_each_member's_sign": {"agree": 3, "disagree": 0}, "on_each_pair's_order": {"agree": 3, "disagree": 0}}, "HISS against HSE06": {"on_each_member's_sign": {"agree": 3, "disagree": 0}, "on_each_pair's_order": {"agree": 3, "disagree": 0}, "mean_difference": 0.00667, "mean_absolute_difference_as_percent_of_the_mean_size": 1.5, "mean_absolute_difference_in_changes_between_members_as_percent_of_their_mean_size": 7.1}, "r²SCAN against HSE06": {"on_each_member's_sign": {"agree": 3, "disagree": 0}, "on_each_pair's_order": {"agree": 3, "disagree": 0}, "mean_difference": 0.0767, "mean_absolute_difference_as_percent_of_the_mean_size": 6.5, "mean_absolute_difference_in_changes_between_members_as_percent_of_their_mean_size": 29.8}}}, {"quantity": "the energy that passivation takes up, in eV, with atoms exchanged with their elements and the Fermi level at mid-gap in monolayer MoS₂"}]}